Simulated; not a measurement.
{"material": "GaN with Mg on 16.7% of the cation sites and Ti on 16.7% of the cation sites, stress-free", "series": ["GaN with n Mg on cation sites and n Ti on cation sites, in a cell of 48 formula units, stress-free: the number n changes", "GaN with 8 X on cation sites and 8 Ti on cation sites, in a cell of 48 formula units, stress-free: the element X changes", "GaN with 8 Mg on cation sites and 8 X on cation sites, in a cell of 48 formula units, stress-free: the element X changes"], "method": "Plane-wave PAW DFT in our DFT code, with static nuclei, in a neutral periodic cell of 48 formula units, Ga32Mg8Ti8N48. Structures were searched with the learned potential PET-MAD, which also proposed the steps, and relaxed on r²SCAN+rVV10's forces at the k-point (¼, ¼, ¼). Values in r²SCAN, PBEsol and LDA are each relaxed again in that functional, on its own lattice, and HSE06's are single points on the r²SCAN+rVV10 structures. Energies, gaps and charges are taken on four k-points that include Γ, after a search for lower electronic states, which also tries spin in the main method, and in the others if the gap is narrow. A gap is between the last filled and the first empty level there, a defect's included. The smooth cutoff is centred at 570 eV, or 510 eV in HSE06. The cell's size and c/a are free, and it keeps its hexagonal shape. The cations are in one fixed quasi-random arrangement. Coordinations are Hoppe's effective ones, with their weighted bond lengths. The dopants' and vacancies' sites aren't searched again in the reversed state, so it can differ in energy. Uniform reversal is a climbing elastic band on which the columns of atoms along c are held in step. The atoms are otherwise free. A barrier is its top over the starting state. That top wasn't tested for a second unstable direction, so a lower way may lie beside it. The polarisation is half the charge that a reversal moves along c, by Berry phases. Those phases, and the images' and the reversed state's energies, are at (¼, ¼, ¼). The steepest slope is the field along c at which the band's own path would run downhill throughout. Nothing is relaxed in a field, so it only estimates the intrinsic coercive field. Real films switch by nuclei and moving walls, at lower fields. The free path holds no atoms, and its barrier depends on the cell's size. It was searched with PET-MAD, on which its way between the saddles rests. The other methods have only the saddle that is highest in the main one.", "known_errors": ["The checks against measurements give mean differences, for r²SCAN+rVV10 unless another method is named. Our marks were set beforehand. A value's is in brackets, and changes between compositions or stresses have to be within 50% of their size, with 80% going the right way.", "The polarisation, against the remanent one of AlScN, AlBN, AlYN, AlGdN, GaScN and ZnMgO films: 7% off on 15 values (mark 10%); the changes are 37% off; 6 of 6 go the right way. This met our marks.", "The steepest slope of a uniform reversal's energy against its polarisation, in stress-free cells, against alloy films' coercive fields: 4.0 times as large on 9 values (mark 50%). This missed our marks. In clamped AlScN it's 6 times. Films switch by nuclei and moving walls.", "That slope's relative changes, against those of coercive fields: the changes are 39% off; 12 of 14 go the right way. This met our marks.", "Barriers have no measured values. Other dopants weren't checked, nor the effects of vacancies.", "VASP's r²SCAN+rVV10 differs by 1% on 6 barriers (of 228 meV per formula unit on average).", "In undoped crystals, on 24 barriers (of 409 meV per formula unit on average), the differences from the RPA are 3% for r²SCAN+rVV10, 4% for r²SCAN, 8% for PBEsol, 4% for LDA and 2% for HSE06.", "The free path is searched twice, the second time harder, and the lower sound one is kept. ", "Our DFT code warns that the Berry phases' mesh is coarse, but 2×2×4 k-points changed 7 polarisations by 0.2% at most.", "Another quasi-random arrangement of the dopants changed 12 uniform barriers by 4% on average, and 19 meV per formula unit at most."], "starting_state": {"r²SCAN+rVV10": {"a_A": 3.229, "c_A": 5.176, "c_over_a": 1.603, "mean_u": 0.3807, "least_and_most_buckling_of_a_column_A": [0.53, 0.68], "volume_per_cation_site_A3": 23.37, "by_element": {"Ga": {"coordination": 3.9, "bond_A": 1.947, "bader_charge_e": 1.65}, "Mg": {"coordination": 3.9, "bond_A": 2.053, "bader_charge_e": 1.7}, "Ti": {"coordination": 3.9, "bond_A": 1.924, "bader_charge_e": 2.04}, "N": {"coordination": 3.9, "bond_A": 1.957, "bader_charge_e": -1.73}}}, "gap_eV": {"r²SCAN+rVV10": 1.85, "HSE06": 2.75}}, "uniform_reversal": {"by the layered hexagonal structure": {"motion": "Each buckled layer flattens, and buckles the other way.", "barrier_meV_per_formula_unit": {"r²SCAN+rVV10": 248.5, "r²SCAN": 259.7, "PBEsol": 231.7, "LDA": 233.1, "HSE06": 259.6}, "polarisation_uC_per_cm2": {"r²SCAN+rVV10": 127.3, "r²SCAN": 126.9, "PBEsol": 127.0, "LDA": 129.4}, "steepest_slope_as_a_field_there_and_back_MV_per_cm": {"r²SCAN+rVV10": [25.0, 25.7], "r²SCAN": [26.1, 26.6], "PBEsol": [23.3, 24.1], "LDA": [23.4, 24.4]}, "reversed_state's_energy_meV_per_formula_unit": {"r²SCAN+rVV10": 1.2, "r²SCAN": 1.2, "PBEsol": 0.8, "LDA": 0.6}, "r²SCAN+rVV10": {"anions'_mean_travel_against_the_cations_A": 1.235, "effective_charge_of_an_anion_over_that_travel_e": -3.01, "images": {"charge_switched_uC_per_cm2": [0.0, 6.6, 16.4, 31.0, 53.4, 86.7, 128.1, 167.8, 200.2, 223.0, 237.9, 247.9, 254.6], "energy_meV_per_formula_unit": [0.0, 13.7, 48.9, 99.7, 162.0, 222.2, 248.5, 224.6, 167.9, 105.1, 52.0, 15.2, 1.2], "largest_force_left_eV_per_A": 0.05}}, "top": {"r²SCAN+rVV10": {"a_A": 3.381, "c_A": 4.502, "c_over_a": 1.332, "mean_u": 0.501, "least_and_most_buckling_of_a_column_A": [-0.02, 0.0], "volume_per_cation_site_A3": 22.28, "by_element": {"Ga": {"coordination": 4.0, "bond_A": 1.979, "bader_charge_e": 1.7}, "Mg": {"coordination": 4.6, "bond_A": 2.097, "bader_charge_e": 1.71}, "Ti": {"coordination": 4.2, "bond_A": 1.973, "bader_charge_e": 2.06}, "N": {"coordination": 4.1, "bond_A": 1.994, "bader_charge_e": -1.76}}}, "gap_eV": {"r²SCAN+rVV10": 1.23, "HSE06": 2.08}}}}, "lowest_free_path_found": {"search": "PET-MAD relaxed 10 paths, towards 1 reversed state. The one that was kept, by its r²SCAN+rVV10 top, began as the route by the layered hexagonal structure, taken by single columns. It has 19 high summits in PET-MAD, of which r²SCAN+rVV10 refined 1.", "barrier_meV_per_formula_unit": {"r²SCAN+rVV10": 93.5, "r²SCAN": 89.7, "PBEsol": 87.0, "LDA": 92.1, "HSE06": 87.3}, "r²SCAN+rVV10": {"barrier_eV_per_cell": 4.49, "barrier_over_the_lowest_uniform_one": 0.38, "columns_at_the_top": {"under a fifth of the way": 17, "on their way": 1, "over four fifths of the way": 6}}, "top": {"r²SCAN+rVV10": {"a_A": 3.247, "c_A": 5.202, "c_over_a": 1.602, "mean_u": 0.4384, "least_and_most_buckling_of_a_column_A": [-0.66, 0.69], "volume_per_cation_site_A3": 23.76, "by_element": {"Ga": {"coordination": 3.8, "bond_A": 1.944, "bader_charge_e": 1.66}, "Mg": {"coordination": 3.9, "bond_A": 2.047, "bader_charge_e": 1.7}, "Ti": {"coordination": 3.9, "bond_A": 1.921, "bader_charge_e": 2.04}, "N": {"coordination": 3.8, "bond_A": 1.953, "bader_charge_e": -1.73}}}, "gap_eV": {"r²SCAN+rVV10": 1.79, "HSE06": 2.63}}}, "changes": {"from": "GaN, stress-free", "the barrier to uniform reversal by the layered hexagonal structure, in meV per formula unit": {"r²SCAN+rVV10": -241.7, "r²SCAN": -235.7, "PBEsol": -236.4, "LDA": -253.9, "HSE06": -230.1, "methods_agree_on_the_sign": "yes"}, "the barrier on the lowest free path found, in meV per formula unit": {"r²SCAN+rVV10": -32.7, "r²SCAN": -30.3, "PBEsol": -31.5, "LDA": -34.5, "HSE06": -29.1, "methods_agree_on_the_sign": "yes"}, "the polarisation that reverses by the layered hexagonal structure, in μC/cm²": {"r²SCAN+rVV10": -6.9, "r²SCAN": -6.6, "PBEsol": -6.7, "LDA": -7.2, "methods_agree_on_the_sign": "yes"}}, "r²SCAN+rVV10_structure_at_the_top_by_the_layered_hexagonal_structure": {"cell_A": [[10.142, 0.0, 0.0], [0.0, 11.712, 0.0], [0.0, 0.0, 9.004]], "fractional_positions": {"Ga": "0.0005 0.0041 0.9697; 0.1699 0.2501 0.9733; 0.0039 0.1639 0.2207; 0.9937 0.9995 0.4695; 0.1679 0.2494 0.4660; 0.0015 0.1691 0.7187; 0.1601 0.4157 0.7161; 0.9946 0.6710 0.2178; 0.1680 0.9197 0.2198; 0.9970 0.5002 0.4612; 0.9945 0.6665 0.7208; 0.1666 0.9188 0.7201; 0.3344 0.1638 0.2268; 0.4983 0.4120 0.2222; 0.5005 0.2487 0.4857; 0.3327 0.5024 0.9550; 0.5031 0.7480 0.9558; 0.5002 0.9188 0.2128; 0.5095 0.7523 0.4843; 0.5017 0.9182 0.7275; 0.8346 0.2471 0.9671; 0.6631 0.1661 0.2180; 0.6680 0.9972 0.4676; 0.8323 0.2463 0.4733; 0.6687 0.1639 0.7240; 0.8365 0.4153 0.7187; 0.6628 0.4969 0.9577; 0.8325 0.9212 0.2034; 0.6675 0.4995 0.4832; 0.8286 0.7547 0.4711; 0.6757 0.6678 0.7268; 0.8337 0.9205 0.7359", "Mg": "0.1703 0.4153 0.2218; 0.3347 0.9983 0.9678; 0.3371 0.9979 0.4724; 0.3300 0.1635 0.7126; 0.5017 0.4175 0.7191; 0.3358 0.6714 0.7188; 0.6660 0.0009 0.9727; 0.8320 0.7536 0.9669", "Ti": "0.0022 0.4995 0.9780; 0.1649 0.7519 0.9644; 0.1607 0.7514 0.4749; 0.4979 0.2508 0.9551; 0.3390 0.6657 0.2222; 0.3320 0.4999 0.4841; 0.8286 0.4124 0.2208; 0.6669 0.6638 0.2135", "N": "0.0013 0.9987 0.2241; 0.1673 0.2435 0.2188; 0.9986 0.1671 0.4679; 0.1630 0.4210 0.4649; 0.0024 0.0030 0.7163; 0.1578 0.2562 0.7214; 0.0015 0.1694 0.9725; 0.1673 0.4216 0.9735; 0.9894 0.5038 0.2110; 0.1659 0.7473 0.2205; 0.9946 0.6654 0.4650; 0.1545 0.9072 0.4674; 0.9969 0.5019 0.7284; 0.1571 0.7504 0.7200; 0.0066 0.6623 0.9739; 0.1564 0.9092 0.9731; 0.3316 0.9982 0.2209; 0.4996 0.2504 0.2151; 0.3346 0.1749 0.4692; 0.5002 0.4187 0.4713; 0.3323 0.9890 0.7198; 0.5090 0.2472 0.7292; 0.3362 0.1747 0.9716; 0.4950 0.4203 0.9705; 0.3432 0.5072 0.2318; 0.5034 0.7447 0.2236; 0.3337 0.6701 0.4645; 0.5094 0.9102 0.4621; 0.3231 0.4993 0.7072; 0.5138 0.7492 0.7192; 0.3332 0.6675 0.9778; 0.5024 0.9047 0.9788; 0.6679 0.0022 0.2250; 0.8344 0.2496 0.2201; 0.6669 0.1680 0.4677; 0.8340 0.4155 0.4622; 0.6680 0.0009 0.7156; 0.8340 0.2517 0.7215; 0.6674 0.1758 0.9752; 0.8335 0.4164 0.9794; 0.6656 0.4939 0.2216; 0.8293 0.7516 0.2196; 0.6694 0.6622 0.4589; 0.8334 0.9159 0.4702; 0.6785 0.5038 0.7209; 0.8355 0.7516 0.7193; 0.6619 0.6582 0.9828; 0.8424 0.9233 0.9694"}}, "run_times": ["one route's r²SCAN+rVV10 relaxations and elastic bands in our DFT code, with starts and steps from PET-MAD (96 atoms): 636 s on 8 vCPUs (AMD EPYC).", "a search for paths with PET-MAD, and its r²SCAN+rVV10 saddles in our DFT code, 2 runs (96 atoms): 2,204 to 3,799 s each on 16 vCPUs (AMD EPYC).", "r²SCAN+rVV10 single points in our DFT code, with a search for lower electronic states and Bader charges (96 atoms): 362 s on 16 vCPUs (AMD EPYC).", "the phases, bands and saddle relaxed again in r²SCAN, in our DFT code, with steps from PET-MAD (96 atoms): 676 s on 8 vCPUs (Intel Xeon).", "r²SCAN single points in our DFT code, with a search for lower electronic states (96 atoms): 644 s on 16 vCPUs (AMD EPYC).", "the phases, bands and saddle relaxed again in PBEsol, in our DFT code, with steps from PET-MAD (96 atoms): 327 s on 8 vCPUs (AMD EPYC).", "PBEsol single points in our DFT code, with a search for lower electronic states (96 atoms): 111 s on 16 vCPUs (AMD EPYC).", "the phases, bands and saddle relaxed again in LDA, in our DFT code, with steps from PET-MAD (96 atoms): 319 s on 8 vCPUs (AMD EPYC).", "LDA single points in our DFT code, with a search for lower electronic states (96 atoms): 75 s on 16 vCPUs (AMD EPYC).", "HSE06 single points in our DFT code, with a search for lower electronic states (96 atoms): 6,551 s on 16 vCPUs (Intel Xeon).", "r²SCAN+rVV10 single points in our DFT code, with a search for lower electronic states and Berry phases (96 atoms): 242 s on 16 vCPUs (AMD EPYC).", "r²SCAN single points in our DFT code, with a search for lower electronic states and Berry phases (96 atoms): 1,099 s on 16 vCPUs (Intel Xeon).", "PBEsol single points in our DFT code, with a search for lower electronic states and Berry phases (96 atoms): 189 s on 16 vCPUs (AMD EPYC).", "LDA single points in our DFT code, with a search for lower electronic states and Berry phases (96 atoms): 90 s on 16 vCPUs (AMD EPYC)."]}